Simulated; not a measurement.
{"formula": "Ge", "crystal": "Ge", "space_group": "Fd-3m", "property": "how much a point defect lowers the lattice thermal conductivity", "of": {"defect": "C between the atoms", "charge": 1, "unpaired_electrons": 1, "masses_amu": {"C": 12.0}, "1e20_per_cm3_as_percent_of_the_atoms": 0.23}, "series": ["Defects between the atoms in Ge, at a charge of +1, as scatterers of heat", "C between the atoms in Ge, at each charge, as a scatterer of heat", "C between the atoms in different crystals, at a charge of +1, as a scatterer of heat"], "method": {"programs": "VASP 6.6.1 for the forces, phono3py 4.13 for three-phonon scattering and the Boltzmann equation, FourPhonon 1.3 for four-phonon scattering, and our own scripts for the sum over the three lowest branches, isotope scattering (by Tamura's formula), relaxations, force constants and T-matrix", "steps": ["The defect's spin and starting structure were taken from a separate search of ours in VASP, among several structures. By that search's energies in r²SCAN, set against HSE06's band edges, this is its stable charge for Fermi levels from 0 to 0.35 eV above the valence-band top, in a gap of 0.76 eV.", "It was relaxed in r²SCAN in supercells of 64 and 216 sites, and from r²SCAN's structure in HSE06 and in PBEsol in 64, each at that method's own lattice constants, in a uniform background charge, with its spin held. Since one k-point can distort a defect in the small supercell, r²SCAN relaxed it there with 4 symmetric ones, and the force that one alone then leaves was taken out of the other two methods' relaxations. Its distances and stretching constants are given for the large supercell in r²SCAN, and for the small one in the other two. ", "In each of those, force constants were calculated for the guest and its first neighbours, and for any far-moved or spin-bearing atoms and their neighbours, by moves of ±0.02 Å, with symmetry used for equivalent atoms. In r²SCAN's small supercell that was done for the nearest 16 atoms, out to about the second neighbours, and every method takes the outer ones' part from there. HSE06 and PBEsol take the change from the small supercell to the large one from r²SCAN. Further out, to about 11 Å, the change in the force constants comes from the defect's strain and the pure crystal's third-order constants.", "Each phonon's rate of scattering is the T-matrix's, which holds to all orders for one defect in an endless crystal (after Mingo and others, 2010). It's averaged over the defect's orientations, multiplied by the concentration, and added to the phonon's other rates. A rate that is given for a frequency is a weighted mean over the phonons within about 12% of it, each scaled to it as the fourth power (or within about 20% and as the square, for the pure crystal's). So near a sharp resonance it can be far from the rate at that very frequency. Mass and bonds interfere, so their separate parts don't add up to the whole. A resonance here is a frequency at which one scattering channel's phase shift rises through an odd multiple of π/2, where that channel scatters as strongly as it can. It may be sharp or very broad, and is counted only if the shift goes on by at least 0.1π before it falls back. The shifts are found with the crystal's spectrum smoothed over about 0.2% of its highest frequency, so a resonance that needs a sharper feature of that spectrum, such as a flat band's edge, isn't counted. In 200 tests on coarser grids of frequencies and wavevectors, 96% gave the same result within 3%. In the others the lowest resonance moved by up to 60%, or was found on only one grid.", "The pure crystal was relaxed in each method, at 0 K and with no thermal expansion. HSE06's was relaxed in r²SCAN with the hybrid's change in the forces and stress added, as found in a supercell of 64 atoms.", "Its harmonic force constants come from moving each atom by ±0.02 Å, in r²SCAN in a supercell of 216 atoms. HSE06's and PBEsol's are those, plus the method's own difference from r²SCAN in 64 atoms. Each supercell has one k-point, away from Γ, and a cutoff of 420 eV. The host's Ge has its d shell in the PAW core.", "Its third- and fourth-order constants were fitted to the forces in small, randomly shaken supercells, in r²SCAN and in PBEsol. HSE06 has no fit of its own. It takes r²SCAN's, with the third order multiplied by 1.01, the ratio of the two methods' cubic forces in one shaken supercell.", "The conductivity is the lattice's alone, with three-phonon, four-phonon and natural isotope scattering, and is a mean over directions unless one is named. Relaxation times were summed over a mesh of 29,791 wavevectors, except in the three lowest branches, which our own script summed over 6,000 distinct ones that crowd towards Γ. There the three- and four-phonon rates are interpolated, with the three-phonon ones near Γ calculated on meshes two and four times as fine. For longer waves than were calculated, both are taken to fall as the square of the frequency. What the full solution of the Boltzmann equation adds to the relaxation times' result was taken from a mesh of 9,261 wavevectors, and the tunnelling between branches was added."], "known_error": "This method missed our pass mark against measurements at 300 K. For 11 impurities that give few free carriers, r²SCAN's added thermal resistivity is typically off by a factor of 1.6, either way, where the mark was 1.5. The worst three are off by 2.5 to 3, and the conductivity itself typically by 22%. Of 21 pairs of their samples that differ clearly, 15 are in the right order. A twelfth impurity gave no result. No interstitial is in that check. It's much worse for dopants that give free carriers. For five in Si, 3C-SiC and GaN, the measured added resistivity is typically four times r²SCAN's, and can be far more, probably because the carriers' own scattering is left out. So these values aren't those of a crystal with that many free carriers. The change in the force constants is cut off beyond the nearest atoms, in every method alike. Against r²SCAN's own forces for a frozen sound wave, on ten dopants, that put the bonds' part of the scattering off by about 10% in the middle of the acoustic band, and by a typical factor of 1.5 (2.7 at worst) at the lowest frequencies tested, either way. Against published calculations of 12 defects, r²SCAN's added resistivity is within 40% for nine. For three shallow dopants it's about two to four times smaller than theirs, which we haven't explained."}, "results": {"r²SCAN": {"mean_conductivity_at_300_K_without_free_carriers_W_per_m_K": {"pure": 57.9, "1e17 per cm³": 57.8, "1e18 per cm³": 57.0, "1e19 per cm³": 51.1, "1e20 per cm³": 32.2, "1e21 per cm³": 11.7}, "defects_per_cm3_that_lower_it_by": {"a tenth": 8e+18, "half": 1.4e+20}, "with_1e20_defects_per_cm3": {"fall_at_300_K_percent": 44, "added_thermal_resistivity_at_300_K_m_K_per_kW": 14, "conductivity_at_300_K_with_part_of_the_scattering_W_per_m_K": {"the change of the bonds alone, as if the guest had no mass": 32.4}, "other_conductivities_W_per_m_K": {"at 200 K": {"pure": 90.7, "with_defects": 43.5}, "at 400 K": {"pure": 42.4, "with_defects": 25.9}, "at 600 K": {"pure": 27.0, "with_defects": 18.6}, "with boundaries that limit free paths to 20 nm, at 300 K": {"pure": 8.64, "with_defects": 6.76}, "with boundaries that limit free paths to 100 nm, at 300 K": {"pure": 19.9, "with_defects": 12.5}, "with boundaries that limit free paths to 1000 nm, at 300 K": {"pure": 37.5, "with_defects": 19.7}}, "below_which_half_of_the_heat_is_carried_by_relaxation_times_at_300_K": {"frequency_THz": {"pure": 1.7}, "free_path_nm": {"pure": 270}}, "mean_scattering_rates_of_phonons_at_300_K_per_ns": {"0.5 THz": {"by_the_defects": 0.1, "by_their_bonds_alone": 0.1, "in_the_pure_crystal": 0.72}, "1 THz": {"by_the_defects": 2.4, "by_their_bonds_alone": 2.4, "in_the_pure_crystal": 3.2}, "1.5 THz": {"by_the_defects": 41, "by_their_bonds_alone": 39, "in_the_pure_crystal": 8.7}, "2 THz": {"by_the_defects": 79, "by_their_bonds_alone": 77, "in_the_pure_crystal": 21}, "3 THz": {"by_the_defects": 45, "by_their_bonds_alone": 46, "in_the_pure_crystal": 58}, "4 THz": {"by_the_defects": 33, "by_their_bonds_alone": 38, "in_the_pure_crystal": 55}}}, "lowest_resonance": {"frequency_THz": 1.7}, "the_guest's_neighbours": [{"to": "1 Ge", "distance_Å": 1.86, "stretching_constant_eV_per_Å2": 18.0}, {"to": "2 Ge", "distance_Å": 1.96, "stretching_constant_eV_per_Å2": 11.0}], "principal_stiffnesses_against_moving_that_atom_alone_eV_per_Å2": {"C": [2.6, 21.9, 23.1]}}, "HSE06": {"mean_conductivity_at_300_K_without_free_carriers_W_per_m_K": {"pure": 63.6, "1e17 per cm³": 63.5, "1e18 per cm³": 62.6, "1e19 per cm³": 55.7, "1e20 per cm³": 34.7, "1e21 per cm³": 12.5}, "defects_per_cm3_that_lower_it_by": {"a tenth": 7.5e+18, "half": 1.3e+20}, "with_1e20_defects_per_cm3": {"fall_at_300_K_percent": 45, "added_thermal_resistivity_at_300_K_m_K_per_kW": 13, "conductivity_at_300_K_with_part_of_the_scattering_W_per_m_K": {"the change of the bonds alone, as if the guest had no mass": 34.9}, "other_conductivities_W_per_m_K": {"at 200 K": {"pure": 99.6, "with_defects": 46.8}, "at 400 K": {"pure": 46.5, "with_defects": 27.9}, "at 600 K": {"pure": 29.7, "with_defects": 20.1}, "with boundaries that limit free paths to 20 nm, at 300 K": {"pure": 8.86, "with_defects": 6.92}, "with boundaries that limit free paths to 100 nm, at 300 K": {"pure": 20.7, "with_defects": 12.9}, "with boundaries that limit free paths to 1000 nm, at 300 K": {"pure": 39.8, "with_defects": 20.5}}, "below_which_half_of_the_heat_is_carried_by_relaxation_times_at_300_K": {"frequency_THz": {"pure": 1.7}, "free_path_nm": {"pure": 320}}, "mean_scattering_rates_of_phonons_at_300_K_per_ns": {"0.5 THz": {"by_the_defects": 0.1, "by_their_bonds_alone": 0.1, "in_the_pure_crystal": 0.64}, "1 THz": {"by_the_defects": 2.3, "by_their_bonds_alone": 2.3, "in_the_pure_crystal": 2.8}, "1.5 THz": {"by_the_defects": 39, "by_their_bonds_alone": 37, "in_the_pure_crystal": 8.0}, "2 THz": {"by_the_defects": 81, "by_their_bonds_alone": 78, "in_the_pure_crystal": 18}, "3 THz": {"by_the_defects": 44, "by_their_bonds_alone": 46, "in_the_pure_crystal": 58}, "4 THz": {"by_the_defects": 40, "by_their_bonds_alone": 46, "in_the_pure_crystal": 53}}}, "lowest_resonance": {"frequency_THz": 1.7}, "the_guest's_neighbours": [{"to": "1 Ge", "distance_Å": 1.86, "stretching_constant_eV_per_Å2": 18.4}, {"to": "2 Ge", "distance_Å": 1.96, "stretching_constant_eV_per_Å2": 10.8}], "principal_stiffnesses_against_moving_that_atom_alone_eV_per_Å2": {"C": [2.7, 21.7, 23.8]}}, "PBEsol": {"mean_conductivity_at_300_K_without_free_carriers_W_per_m_K": {"pure": 48.4, "1e17 per cm³": 48.3, "1e18 per cm³": 47.5, "1e19 per cm³": 41.8, "1e20 per cm³": 25.8, "1e21 per cm³": 9.51}, "defects_per_cm3_that_lower_it_by": {"a tenth": 6.6e+18, "half": 1.2e+20}, "with_1e20_defects_per_cm3": {"fall_at_300_K_percent": 47, "added_thermal_resistivity_at_300_K_m_K_per_kW": 18, "conductivity_at_300_K_with_part_of_the_scattering_W_per_m_K": {"the change of the bonds alone, as if the guest had no mass": 25.9}, "other_conductivities_W_per_m_K": {"at 200 K": {"pure": 77.1, "with_defects": 35.0}, "at 400 K": {"pure": 35.0, "with_defects": 20.6}, "at 600 K": {"pure": 21.8, "with_defects": 14.6}, "with boundaries that limit free paths to 20 nm, at 300 K": {"pure": 7.3, "with_defects": 5.64}, "with boundaries that limit free paths to 100 nm, at 300 K": {"pure": 16.0, "with_defects": 9.9}, "with boundaries that limit free paths to 1000 nm, at 300 K": {"pure": 30.3, "with_defects": 15.3}}, "below_which_half_of_the_heat_is_carried_by_relaxation_times_at_300_K": {"frequency_THz": {"pure": 1.4}, "free_path_nm": {"pure": 370}}, "mean_scattering_rates_of_phonons_at_300_K_per_ns": {"0.5 THz": {"by_the_defects": 0.17, "by_their_bonds_alone": 0.17, "in_the_pure_crystal": 0.77}, "1 THz": {"by_the_defects": 4.7, "by_their_bonds_alone": 4.6, "in_the_pure_crystal": 3.5}, "1.5 THz": {"by_the_defects": 120, "by_their_bonds_alone": 120, "in_the_pure_crystal": 12}, "2 THz": {"by_the_defects": 70, "by_their_bonds_alone": 66, "in_the_pure_crystal": 34}, "3 THz": {"by_the_defects": 50, "by_their_bonds_alone": 51, "in_the_pure_crystal": 80}, "4 THz": {"by_the_defects": 8.6, "by_their_bonds_alone": 8.7, "in_the_pure_crystal": 99}}}, "lowest_resonance": {"frequency_THz": 1.5}, "the_guest's_neighbours": [{"to": "1 Ge", "distance_Å": 1.87, "stretching_constant_eV_per_Å2": 16.5}, {"to": "2 Ge", "distance_Å": 1.94, "stretching_constant_eV_per_Å2": 11.2}], "principal_stiffnesses_against_moving_that_atom_alone_eV_per_Å2": {"C": [1.7, 21.2, 22.6]}}}, "agreement": "At 300 K, 1e20 of these defects per cm³ lower the mean conductivity by 44% in r²SCAN, 45% in HSE06 and 47% in PBEsol. So the methods roughly agree on the added resistivity, whose largest value is 1.39 times the smallest. The lowest resonance is at 1.7 THz in r²SCAN, 1.7 THz in HSE06 and 1.5 THz in PBEsol.", "structure": {"host": {"cell_in_Å": {"r²SCAN": {"a": 5.68}, "HSE06": {"a": 5.675}, "PBEsol": {"a": 5.701}}, "sites_in_r²SCAN": [["Ge", "8a", 0.125, 0.125, 0.125]], "origin_choice": 2, "starting_structure": "a measured one from the Crystallography Open Database"}, "the_guest's_place_in_r²SCAN_as_fractions_of_the_cell": [0.625, 0.125, 0.815], "nearby_atoms_in_r²SCAN_in_Å_from_the_guest_with_x_along_a_and_y_in_the_plane_of_a_and_b": [["C", 0.0, 0.0, 0.0], ["Ge", 0.0, 0.0, -1.86], ["Ge", 1.31, -1.31, 0.61], ["Ge", -1.32, 1.32, 0.61], ["Ge", 2.9, 0.05, 1.87], ["Ge", -0.05, -2.9, 1.87], ["Ge", 0.05, 2.9, 1.87], ["Ge", -2.9, -0.05, 1.87], ["Ge", 1.57, 1.57, -2.76], ["Ge", -1.57, -1.57, -2.76], ["Ge", 1.45, 1.45, 3.26], ["Ge", -1.45, -1.45, 3.26], ["Ge", 2.7, -2.7, -1.05], ["Ge", -2.7, 2.7, -1.05], ["Ge", 2.84, 2.84, -1.07], ["Ge", -2.84, -2.84, -1.07]]}, "notes": {"on all the methods": ["These values are for this defect alone, spread at random, with no clusters or precipitates. The higher concentrations may be far more than the crystal can dissolve.", "A charged defect comes with free carriers or with other defects that balance its charge, and their own scattering is left out, as is any heat that carriers conduct. For a shallow dopant, the free carriers can scatter more than the dopant does.", "Scattering by the defect's spin, or by its hopping between equivalent distortions, is left out.", "Spin–orbit coupling is left out.", "In r²SCAN, the added resistivity at 1e20 per cm³ changes by 2.1% without the finest mesh of wavevectors, by relaxation times, and by 3.8% if the second neighbours' own force constants come from the strain alone.", "The pure crystal's band gap closes, or nearly so, at Γ in PBEsol. The supercells' k-points avoid Γ, and have a gap.", "The pure crystal's own force constants and scattering rates were calculated once beforehand, in 178 core-hours, which the runs below leave out.", "VASP prints its BRMIX warning once in a charged cell's first, rough run, since that starts from neutral atoms' density. That one is harmless."], "on r²SCAN": ["Left free, it lost some of the symmetry of r²SCAN's structure in the small supercell, but gained only 2 meV by that. The single k-point lacks that symmetry too and is the likely cause, so it was relaxed again with the symmetry held, and that is the structure used."], "on PBEsol": ["Force constants that should be equal differ from their mean by up to 0.34 eV/Å², or 3.1% of a host atom's stiffness, so they are rough.", "Its highest filled level lies only 0.30 eV below the lowest empty one of that spin. The force constants are sensitive to that gap, and phonons may also scatter by exciting the electrons, which is left out."]}, "run_times": ["r²SCAN relaxation in VASP, 4 runs (65 to 217 atoms): 628 to 2,150 s each on 32 vCPUs (AMD EPYC, Intel Xeon).", "r²SCAN relaxation in VASP (65 atoms): 156 s on 16 vCPUs (AMD EPYC).", "r²SCAN force constants in VASP, 2 runs (65 atoms): 2,009 to 3,696 s each on 16 vCPUs (Intel Xeon).", "the change in the force constants, and the supercell's stability, 5 runs: 1 to 2 s each on 4 vCPUs (AMD EPYC, Intel Xeon).", "r²SCAN force constants in VASP, 6 runs (217 atoms): 1,905 to 4,351 s each on 32 vCPUs (AMD EPYC, Intel Xeon).", "the change in the force constants, matched between the supercells, 3 runs: 1 to 2 s each on 4 vCPUs (Intel Xeon).", "the T-matrix, and the Boltzmann equation in phono3py, 3 runs: 272 to 382 s each on 16 vCPUs (AMD EPYC, Intel Xeon).", "the scattering's phase shifts, for any resonances, 3 runs: 59 to 80 s each on 16 vCPUs (AMD EPYC, Intel Xeon).", "HSE06 relaxation in VASP (65 atoms): 791 s on 16 vCPUs (AMD EPYC).", "HSE06 single point, with the orbitals' phases, in VASP (65 atoms): 399 s on 16 vCPUs (Intel Xeon).", "HSE06 force constants in VASP, 4 runs (65 atoms): 1,236 to 1,788 s each on 16 vCPUs (AMD EPYC, Intel Xeon).", "PBEsol relaxation in VASP (65 atoms): 297 s on 16 vCPUs (Intel Xeon).", "PBEsol force constants in VASP (65 atoms): 760 s on 16 vCPUs (Intel Xeon)."]}